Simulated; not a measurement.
{"material": "I4/mmm MoSi₂(001) on Pm-3m NbO(100)", "family": "joints between two conductors", "design": {"substrate": "NbO", "film": "MoSi2", "fit": 1}, "method": "One abrupt interface between two stoichiometric slabs in vacuum, at 0 K, with the film strained to the substrate. Indices are on the axes of each space group's standard setting. Each crystal was relaxed beforehand in r²SCAN+rVV10 in VASP. The learned potential PET-MAD ranked its faces and endings, and with D3 chose the arrangement, and but for magnetic metals and some other magnets set the film's thinning and inner displacements and each slab's far face, which DFT holds as they are. r²SCAN+rVV10 in our DFT code (PAW, 480 eV, dipole correction) relaxed up to 6 Å on each side of the interface, and the same atoms of each slab alone, for up to three pairs of endings. The values are those of the pair with the highest work of separation less the cost of its two cuts, which is the potential's less what the bare slabs gain in DFT.", "check_against_measurements": {"summary": "The works were compared with published values for 30 pairs. The 6 pairs of solid elements, whose values rest on estimated surface energies, were 0.27 J/m² off (root mean square), but the 24 of a metal on a carbide, nitride or boride, mostly measured as liquid drops and then raised by 28% (the median by which the solid metals' calculated surface energies exceed their liquids' measured surface tensions), were 1.3 J/m² too high on average, and their differences hardly beat predicting none (1.15 against 1.26 J/m²). The work functions of 41 faces, nearly all of elements, were 0.31 eV off, and 0.11 eV too low on average. Works between other compounds, and the distance, are unchecked. About a fifth of the library was added after this comparison: most of its magnets, ordered alloys and semimetals, every crystal of over 24 atoms, and those with Pr, Nd or a noble gas.", "properties": {"work of separation": {"bar": "missed, with an error in a change of 1.18 J/m², against a bar of 0.45 and 1.44 for predicting no change", "least_change_taken_as_resolved": "1.45 J/m²"}, "contact potential": {"bar": "missed, with an error in a change of 0.41 eV, against a bar of 0.30 and 0.82 for predicting no change", "least_change_taken_as_resolved": "0.45 eV"}}}, "warnings": ["Nothing tests how far the two crystals would react in time, or whether this interface could be grown. Other faces, endings or oxygen contents can give very different values."], "substrate": {"formula": "NbO", "space_group": "Pm-3m", "lattice_lengths_A": [4.208, 4.208, 4.208], "face": "(100)", "cells_in_the_ending": 1, "outer_planes_before_relaxing": "Nb₂O, NbO₂ at 2.1 Å", "on_the_relaxed_bare_face": "each element's outermost atom lies at a depth of 0.0 Å for O and 0.5 Å for Nb", "bare_work_function_eV": 3.04}, "film": {"formula": "MoSi2", "space_group": "I4/mmm", "lattice_lengths_A": [3.198, 3.198, 7.817], "face": "(001)", "cells_in_the_ending": 1, "outer_planes_before_relaxing": "Si, Mo at 1.3 Å, Si at 2.6 Å", "on_the_relaxed_bare_face": "each element's outermost atom lies at a depth of 0.0 Å for Si and 1.2 Å for Mo", "note": "The lattice lengths are the unstrained crystal's, and the bare levels the strained film's.", "bare_work_function_eV": 4.6}, "fit": "9 cells of MoSi₂(001) on 5 of NbO(100), with [010] along [012], in 88.6 Å² and 171 atoms; the film is strained by −1.9% and −1.9% in the plane and +1.0% along its normal", "values": {"work_of_separation_J_per_m2": 3.94, "shortest_distance_across_A": 2.44, "contact_potential_eV": 1.56}, "standard_errors": {}, "definitions": {"work_of_separation_J_per_m2": "The energy to part the interface into two relaxed slabs, with the film still strained.", "shortest_distance_across_A": "The shortest distance between an atom of the substrate and one of the film.", "contact_potential_eV": "The film's work function less the substrate's, on the bare faces that join."}, "search": ["the learned potential PET-MAD, with D3's dispersion, relaxed 32 placings of 2 pairs of endings, and has a work of separation of 3.62 J/m² for this one", "NbO ends, before relaxing and in one cell of its face, in Nb₂O, NbO₂ at 2.1 Å", "MoSi₂ ends, before relaxing and in one cell of its face, in Si, Mo at 1.3 Å, Si at 2.6 Å"], "other_endings": [], "bonding": "shortest distance across 2.44 Å (Si–Nb, the film's atom first); contacts within 1.17 times their covalent radii and 0.7 Å of both atoms' shortest: Si–Nb 27.1 per nm² at 2.44–2.99 Å", "structure": {"cell_A": [[4.208, 8.417, 0.0], [-8.417, 4.208, 0.0], [0.0, 0.0, 36.0]], "symbols": "Nb O O Nb Nb O Nb O O Nb Nb O Nb O O Nb Nb O Nb O O Nb Nb O Nb O O Nb Nb O Nb O O Nb Nb O Nb O O Nb Nb O Nb O O Nb Nb O Nb O O Nb Nb O Nb O O Nb Nb O Nb O O Nb Nb O Nb O O Nb Nb O Nb O O Nb Nb O Nb O O Nb Nb O Nb O O Nb Nb O Si Mo Si Si Mo Si Si Mo Si Si Mo Si Si Mo Si Si Mo Si Si Mo Si Si Mo Si Si Mo Si Si Mo Si Si Mo Si Si Mo Si Si Mo Si Si Mo Si Si Mo Si Si Mo Si Si Mo Si Si Mo Si Si Mo Si Si Mo Si Si Mo Si Si Mo Si Si Mo Si Si Mo Si Si Mo Si Si Mo Si Si Mo Si", "substrate_atoms": 90, "positions_from_the_learned_potential_A": [[-2.11, 6.32, 6.65], [-2.11, 4.21, 6.52], [-4.22, 6.32, 6.52], [-4.21, 6.32, 8.55], [-2.11, 4.2, 8.55], [-4.21, 4.21, 8.71], [-2.11, 6.32, 10.81], [-2.12, 4.22, 10.74], [-4.21, 6.32, 10.74], [-4.21, 6.32, 12.85], [-2.11, 4.21, 12.85], [-4.22, 4.21, 12.85], [-2.1, 6.36, 14.88], [-2.12, 4.23, 14.94], [-4.21, 6.31, 14.98], [-4.2, 6.31, 17.21], [-2.05, 4.52, 17.05], [-4.15, 4.22, 16.82], [-2.11, 10.53, 6.65], [-2.11, 8.42, 6.52], [-4.22, 10.53, 6.52], [-4.21, 10.53, 8.55], [-2.11, 8.41, 8.55], [-4.21, 8.42, 8.71], [-2.11, 10.53, 10.81], [-2.12, 8.42, 10.74], [-4.21, 10.52, 10.74], [-4.27, 10.52, 12.85], [-2.1, 8.35, 12.85], [-4.21, 8.42, 12.85], [-2.1, 10.52, 15.14], [-2.12, 8.44, 14.97], [-4.19, 10.54, 14.96], [-4.23, 10.47, 17.13], [-2.05, 8.4, 17.13], [-4.27, 8.41, 16.83], [-6.31, 6.32, 6.65], [-6.32, 4.21, 6.52], [-0.01, 2.11, 6.52], [-0.0, 2.11, 8.55], [-6.32, 4.2, 8.55], [-0.0, 0.01, 8.71], [-6.32, 6.32, 10.81], [-6.32, 4.22, 10.74], [-0.01, 2.11, 10.74], [0.01, 2.1, 12.85], [-6.31, 4.27, 12.85], [4.2, 8.42, 12.85], [-6.31, 6.27, 14.88], [-6.3, 4.2, 14.96], [-0.02, 2.09, 14.94], [-0.3, 2.15, 17.05], [-6.36, 4.23, 17.13], [-0.01, 0.06, 16.82], [2.1, 6.32, 6.65], [2.1, 4.21, 6.52], [-0.01, 6.32, 6.52], [-0.0, 6.32, 8.55], [-6.32, 8.41, 8.55], [-0.0, 4.21, 8.71], [2.1, 6.32, 10.81], [2.09, 4.22, 10.74], [-0.01, 6.32, 10.74], [0.01, 6.32, 12.85], [-6.31, 8.41, 12.85], [-0.0, 4.21, 12.85], [2.15, 6.31, 14.88], [-6.3, 8.4, 14.94], [0.02, 6.33, 14.94], [0.31, 6.27, 17.06], [-6.36, 8.11, 17.05], [0.0, 4.21, 16.73], [-2.11, 2.12, 6.65], [2.1, 8.42, 6.52], [-4.22, 2.11, 6.52], [-4.21, 2.11, 8.55], [2.1, 8.41, 8.55], [-0.0, 8.42, 8.71], [-2.11, 2.11, 10.81], [2.09, 8.42, 10.74], [-4.21, 2.11, 10.74], [-4.14, 2.11, 12.85], [2.1, 8.41, 12.85], [-0.0, 8.43, 12.85], [-2.15, 2.11, 14.89], [2.1, 8.42, 14.98], [-0.02, 10.51, 14.96], [-4.18, 2.16, 17.13], [2.1, 8.42, 17.21], [0.0, 8.36, 16.83], [-2.1, 10.52, 29.48], [-4.21, 9.82, 28.2], [-2.1, 10.52, 26.95], [-4.21, 2.81, 25.63], [-2.11, 10.52, 24.34], [-4.21, 9.82, 23.06], [-2.11, 10.52, 21.76], [-4.18, 9.83, 20.5], [-2.11, 10.53, 18.89], [-4.91, 4.91, 29.48], [-7.01, 4.21, 28.2], [-4.91, 4.91, 26.95], [-2.81, 5.61, 25.63], [-4.91, 4.91, 24.34], [-7.02, 4.21, 23.06], [-4.93, 4.92, 21.77], [-7.01, 4.17, 20.5], [-5.0, 4.88, 19.25], [-3.5, 7.72, 29.48], [-5.61, 7.02, 28.2], [-3.51, 7.72, 26.95], [-1.41, 8.42, 25.63], [-3.51, 7.72, 24.34], [-5.61, 7.03, 23.04], [-3.49, 7.71, 21.77], [-5.56, 7.08, 20.43], [-3.42, 7.74, 19.25], [0.71, 9.12, 29.48], [-1.4, 8.42, 28.2], [0.7, 9.12, 26.95], [-1.41, 1.41, 25.63], [0.7, 9.12, 24.34], [-1.4, 8.42, 23.06], [0.71, 9.14, 21.77], [-1.41, 8.45, 20.5], [0.67, 9.21, 19.25], [-2.1, 3.51, 29.48], [-4.21, 2.81, 28.2], [-2.1, 3.51, 26.95], [-0.0, 4.21, 25.63], [-2.11, 3.51, 24.34], [-4.21, 2.81, 23.06], [-2.08, 3.49, 21.7], [-4.25, 2.8, 20.5], [-2.22, 3.22, 19.12], [-0.7, 6.32, 29.48], [-2.8, 5.61, 28.2], [-0.7, 6.32, 26.95], [1.4, 7.02, 25.63], [-0.7, 6.31, 24.34], [-2.81, 5.6, 23.04], [-0.72, 6.29, 21.7], [-2.86, 5.54, 20.43], [-1.0, 6.42, 19.12], [3.51, 7.72, 29.48], [1.4, 7.02, 28.2], [3.51, 7.72, 26.95], [-7.02, 4.21, 25.63], [3.5, 7.72, 24.34], [1.38, 7.02, 23.04], [3.5, 7.7, 21.77], [1.33, 7.07, 20.43], [3.54, 7.63, 19.25], [0.71, 2.11, 29.48], [-1.4, 1.41, 28.2], [0.7, 2.11, 26.95], [-5.61, 7.02, 25.63], [0.7, 2.11, 24.34], [-1.39, 1.41, 23.04], [0.72, 2.13, 21.7], [-1.34, 1.35, 20.43], [0.99, 2.0, 19.12], [2.11, 4.91, 29.48], [0.0, 4.21, 28.2], [2.11, 4.91, 26.95], [-4.21, 9.82, 25.63], [2.1, 4.91, 24.34], [-0.0, 4.21, 23.02], [2.08, 4.93, 21.7], [-0.0, 4.21, 20.41], [2.21, 5.2, 19.12]], "relaxed_positions_A": [[-2.11, 6.32, 6.65], [-2.11, 4.21, 6.52], [-4.22, 6.32, 6.52], [-4.21, 6.32, 8.55], [-2.11, 4.2, 8.55], [-4.21, 4.21, 8.71], [-2.11, 6.32, 10.81], [-2.12, 4.22, 10.74], [-4.21, 6.32, 10.74], [-4.21, 6.32, 12.86], [-2.12, 4.22, 12.84], [-4.22, 4.21, 12.87], [-2.1, 6.36, 14.91], [-2.12, 4.23, 14.9], [-4.21, 6.32, 14.96], [-4.22, 6.32, 17.18], [-2.03, 4.51, 17.04], [-4.15, 4.22, 16.73], [-2.11, 10.53, 6.65], [-2.11, 8.42, 6.52], [-4.22, 10.53, 6.52], [-4.21, 10.53, 8.55], [-2.11, 8.41, 8.55], [-4.21, 8.42, 8.71], [-2.11, 10.53, 10.81], [-2.12, 8.42, 10.74], [-4.21, 10.52, 10.74], [-4.22, 10.53, 12.84], [-2.11, 8.41, 12.84], [-4.21, 8.42, 12.87], [-2.11, 10.53, 15.07], [-2.11, 8.44, 14.94], [-4.2, 10.52, 14.94], [-4.27, 10.48, 17.11], [-2.06, 8.37, 17.11], [-4.28, 8.42, 16.73], [-6.31, 6.32, 6.65], [-6.32, 4.21, 6.52], [-0.01, 2.11, 6.52], [-0.0, 2.11, 8.55], [-6.32, 4.2, 8.55], [-0.0, 0.01, 8.71], [-6.32, 6.32, 10.81], [-6.32, 4.22, 10.74], [-0.01, 2.11, 10.74], [-0.02, 2.1, 12.84], [-6.32, 4.22, 12.84], [4.2, 8.42, 12.87], [-6.33, 6.28, 14.91], [-6.32, 4.2, 14.94], [-0.02, 2.1, 14.9], [-0.3, 2.19, 17.04], [-6.36, 4.27, 17.11], [-0.01, 0.07, 16.73], [2.1, 6.32, 6.65], [2.1, 4.21, 6.52], [-0.01, 6.32, 6.52], [-0.0, 6.32, 8.55], [-6.32, 8.41, 8.55], [-0.0, 4.21, 8.71], [2.1, 6.32, 10.81], [2.09, 4.22, 10.74], [-0.01, 6.32, 10.74], [0.0, 6.32, 12.84], [-6.31, 8.41, 12.84], [-0.01, 4.21, 12.85], [2.14, 6.31, 14.91], [-6.31, 8.4, 14.9], [0.01, 6.33, 14.9], [0.29, 6.24, 17.04], [-6.4, 8.13, 17.04], [-0.01, 4.21, 16.56], [-2.11, 2.12, 6.65], [2.1, 8.42, 6.52], [-4.22, 2.11, 6.52], [-4.21, 2.11, 8.55], [2.1, 8.41, 8.55], [-0.0, 8.42, 8.71], [-2.11, 2.11, 10.81], [2.09, 8.42, 10.74], [-4.21, 2.11, 10.74], [-4.21, 2.11, 12.84], [2.1, 8.42, 12.86], [-0.01, 8.43, 12.87], [-2.15, 2.12, 14.91], [2.1, 8.42, 14.96], [-0.02, 10.53, 14.94], [-4.16, 2.15, 17.11], [2.1, 8.42, 17.18], [-0.0, 8.35, 16.73], [-2.1, 10.53, 29.47], [-4.21, 9.82, 28.19], [-2.11, 10.53, 26.94], [-4.21, 2.81, 25.62], [-2.11, 10.53, 24.33], [-4.22, 9.82, 23.03], [-2.11, 10.53, 21.72], [-4.18, 9.84, 20.46], [-2.11, 10.53, 18.92], [-4.91, 4.92, 29.47], [-7.02, 4.21, 28.19], [-4.91, 4.92, 26.94], [-2.81, 5.62, 25.62], [-4.92, 4.92, 24.33], [-7.02, 4.22, 23.03], [-4.93, 4.92, 21.73], [-7.0, 4.18, 20.46], [-4.97, 4.86, 19.23], [-3.51, 7.72, 29.47], [-5.61, 7.02, 28.19], [-3.51, 7.72, 26.94], [-1.41, 8.42, 25.62], [-3.51, 7.72, 24.33], [-5.62, 7.03, 23.02], [-3.5, 7.71, 21.73], [-5.57, 7.09, 20.38], [-3.46, 7.78, 19.22], [0.7, 9.13, 29.47], [-1.4, 8.42, 28.19], [0.7, 9.12, 26.94], [-1.41, 1.41, 25.62], [0.7, 9.12, 24.33], [-1.4, 8.42, 23.03], [0.71, 9.14, 21.73], [-1.43, 8.45, 20.46], [0.64, 9.18, 19.22], [-2.1, 3.51, 29.47], [-4.21, 2.81, 28.19], [-2.11, 3.51, 26.94], [-0.01, 4.21, 25.62], [-2.11, 3.51, 24.33], [-4.21, 2.82, 23.03], [-2.08, 3.5, 21.64], [-4.24, 2.79, 20.46], [-2.26, 3.17, 19.07], [-0.7, 6.32, 29.47], [-2.81, 5.62, 28.19], [-0.7, 6.32, 26.94], [1.4, 7.02, 25.62], [-0.71, 6.32, 24.33], [-2.81, 5.6, 23.02], [-0.72, 6.29, 21.64], [-2.86, 5.54, 20.38], [-1.05, 6.46, 19.07], [3.51, 7.72, 29.47], [1.4, 7.02, 28.19], [3.51, 7.72, 26.94], [-7.02, 4.21, 25.62], [3.5, 7.72, 24.33], [1.38, 7.02, 23.02], [3.49, 7.7, 21.73], [1.32, 7.07, 20.38], [3.56, 7.67, 19.22], [0.7, 2.11, 29.47], [-1.4, 1.41, 28.19], [0.7, 2.11, 26.94], [-5.62, 7.02, 25.62], [0.7, 2.11, 24.33], [-1.4, 1.41, 23.02], [0.7, 2.14, 21.64], [-1.34, 1.36, 20.38], [1.04, 1.96, 19.07], [2.1, 4.92, 29.47], [-0.0, 4.21, 28.19], [2.1, 4.92, 26.94], [-4.21, 9.82, 25.62], [2.1, 4.92, 24.33], [-0.01, 4.21, 23.02], [2.07, 4.92, 21.64], [-0.01, 4.21, 20.09], [2.25, 5.26, 19.07]], "largest_force_eV_per_A": 0.074}, "run_times": ["structure search with the learned potential PET-MAD and D3 (171 atoms): 258 s on 16 vCPUs (AMD EPYC).", "r²SCAN+rVV10 relaxation of a slab in our DFT code, 3 runs (81 to 171 atoms): 56 to 749 s each on 16 vCPUs (AMD EPYC).", "r²SCAN+rVV10 single point of a slab in our DFT code, 3 runs (81 to 171 atoms): 42 to 303 s each on 16 vCPUs (AMD EPYC, Intel Xeon)."]}